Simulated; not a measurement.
{"formula": "YNiRuGa2", "space_group": "I-4m2", "property": "Bader charges", "method": {"name": "r²SCAN, with Bader's analysis of the density", "program": "our DFT code", "known_error": "In our tests on over 100 crystals, our DFT code's and VASP's mean charges of an element differed by 0.01 e in the median, and by about 0.3 e at most, in perchlorates, where our DFT code's match a calculation with all the electrons."}, "notes": ["A Bader charge is not an oxidation state: in a salt it's usually smaller, and in an alloy it also counts how the atoms share the space.", "Our own script averages the atoms' charges, and gives any maximum of the density on a bond between two like atoms of a non-metal or metalloid to those atoms.", "Electrons between the atoms, as in an electride, count as an atom's unless the density has a maximum there."], "values": {"mean_charges_e": {"Y": 1.78, "Ni": -0.46, "Ru": -0.87, "Ga": -0.23}, "mean_basin_volumes_Å3": {"Y": 15.7, "Ni": 15.3, "Ru": 20.5, "Ga": 16.7}}, "structure": {"cell": {"a": 4.128, "c": 9.959}, "sites": [["Y", "2a", 0, 0, 0], ["Ni", "2c", 0, 0.5, 0.25], ["Ru", "2d", 0, 0.5, 0.75], ["Ga", "4e", 0, 0, 0.3726]], "relaxed_in": "r²SCAN", "starting_structure": "a calculated one from the Alexandria database"}, "ground_state": {"method": "r²SCAN", "program": "our DFT code", "energy_above_hull_meV_per_atom": 23, "magnetic_order": "none"}, "run_times": {"this_property": ["Our DFT code, r²SCAN single point with Bader charges (5 atoms, 1,125 k-points): 25 s on 4 vCPUs (AMD EPYC)."]}}